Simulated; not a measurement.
{"formula": "La2SiO5", "space_group": "P2_1/c", "property": "Bader charges", "method": {"name": "r²SCAN, with Bader's analysis of the density", "program": "our DFT code", "known_error": "In our tests on over 100 crystals, our DFT code's and VASP's mean charges of an element differed by 0.01 e in the median, and by about 0.3 e at most, in perchlorates, where our DFT code's match a calculation with all the electrons."}, "notes": ["Sites are numbered by element in the order of the structure's list, and are given only where an element's atoms differ by 0.05 e or more.", "A Bader charge is not an oxidation state: in a salt it's usually smaller, and in an alloy it also counts how the atoms share the space.", "Our own script averages the atoms' charges, and gives any maximum of the density on a bond between two like atoms of a non-metal or metalloid to those atoms.", "The remaining notes are on the crystal's structure and ground state.", "A crystal with this formula and space group has been made, but this one began from another, predicted structure, and needn't have the same arrangement of atoms.", "The gap in r²SCAN is typically 20 to 30% too narrow, by our tests."], "structure": {"cell": {"a": 4.28, "b": 10.501, "c": 10.494, "beta": 90.72}, "sites": [["La", "4e", 0.2398, 0.0626, 0.139], ["La", "4e", 0.2447, 0.7081, 0.0787], ["Si", "4e", 0.3325, 0.1359, 0.7004], ["O", "4e", 0.2322, 0.2476, 0.2987], ["O", "4e", 0.2336, 0.5137, 0.2216], ["O", "4e", 0.2471, 0.5973, 0.4821], ["O", "4e", 0.2617, 0.1863, 0.5557], ["O", "4e", 0.2928, 0.6339, 0.7675]], "relaxed_in": "r²SCAN", "starting_structure": "a calculated one from the Alexandria database"}, "values": {"mean_charges_e": {"La": 2.19, "Si": 3.29, "O": -1.54}, "charges_of_unlike_sites_e": {"O1": -1.56, "O2": -1.59, "O3": -1.36, "O4": -1.6, "O5": -1.57}, "mean_basin_volumes_Å3": {"La": 19.0, "Si": 2.9, "O": 15.4}}, "ground_state": {"method": "r²SCAN", "program": "our DFT code", "energy_above_hull_meV_per_atom": 66, "magnetic_order": "none"}, "notes_on_the_results": {"notes": ["The remaining notes are on the crystal's structure and ground state.", "The crystal lies 66 meV per atom above another structure of this formula, one from the Materials Project in space group P2_1/c too but with its atoms arranged differently."]}, "run_times": {"this_property": ["Our DFT code, r²SCAN single point with Bader charges (32 atoms, 84 k-points): 22 s on 16 vCPUs (AMD EPYC)."]}}